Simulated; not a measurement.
{"formula": "Sr2MgNpS5", "space_group": "Cmc2_1", "property": "orbital make-up of the electronic states", "method": {"name": "r²SCAN, with Löwdin's projections of the states", "program": "our DFT code", "known_error": "In our tests on 61 crystals, our DFT code and VASP agreed within 0.05 eV on a centre and 1 point on a share nine times in ten, but another choice of orbitals often changes a share by 10 to 60% of itself, and typically moves a centre by 0.1 eV, or by 0.3 for an early metal's d and 0.7 for a metal's p."}, "notes": ["Our DFT code projects the states on free atoms' orbitals, made orthogonal by Löwdin's method, and our own script averages over energy, so counts and shares are approximate.", "A shell's centre is the mean energy of the middle 80% of its filled states, over all its element's atoms, and its marks are the means around their 10% and 90% points. Its count includes its share of the bonds, so a formally empty shell has one too.", "Energies are from the valence-band top, and states are counted down to −12 eV, or −17 for Np 6d and S 3p. A shell may have gaps between its marks, so its centre is a mean and needn't be a level. Weight in a distant band can pull a mark far out, and the centre too.", "In reality the 5f states of Np are much changed by spin–orbit coupling and by correlation, which are left out, so their figures are only a rough guide.", "The shares of the highest filled and the lowest empty state are means over any states that are degenerate with them. Those within 0.3 eV can differ, since a flatter band nearby can outweigh that state.", "The rest of the states lies in shells that aren't named, such as most elements' outer s, or in no orbital, as between the atoms. Most metals' empty p shells aren't projected on, so their neighbours' counts and shares take in part of that weight.", "The empty d shell of Sr is projected on for the shares, and not for the counts.", "The d shells of Sr and Np are wide enough to take in part of the neighbours' states, so their weight in the filled states can be too high.", "The remaining notes are on the crystal's structure and ground state.", "A partly filled 5f shell has several states in r²SCAN, and a calculation can end in one that is up to 0.1 eV per atom above the lowest, with another gap and another ranking of the magnetic orders.", "The ground state's moments on neptunium are the spins alone, without the orbital moments that spin–orbit coupling brings. The real moments on neptunium, and their order, may be quite different, or they may vanish.", "r²SCAN puts the filled 5f levels of neptunium too high and the empty ones too low, so the real gap may be much wider than r²SCAN's.", "With spin–orbit coupling a gap in r²SCAN is usually too narrow, so it needn't be nearer the real one than the gap without.", "r²SCAN can choose the wrong magnetic order, or give one to a crystal that really has none."], "caution": "The crystal's structure or ground state is in some doubt; see the notes after the results.", "structure": {"cell": {"a": 4.091, "b": 17.038, "c": 12.618}, "sites": [["Sr", "4a", 0, 0.1036, 0], ["Sr", "4a", 0, 0.1272, 0.3853], ["Mg", "4a", 0, 0.4782, 0.2259], ["Np", "4a", 0, 0.2131, 0.6746], ["S", "4a", 0, 0.0587, 0.6353], ["S", "4a", 0, 0.2809, 0.0307], ["S", "4a", 0, 0.3044, 0.314], ["S", "4a", 0, 0.3701, 0.6858], ["S", "4a", 0, 0.4971, 0.9114]], "relaxed_in": "r²SCAN", "starting_structure": "a calculated one from the Alexandria database"}, "values": {"filled_shells": {"Np 6d": {"electrons_per_atom": 2.4, "centre_eV": null, "lower_mark_eV": null, "upper_mark_eV": -1.3}, "Np 5f": {"electrons_per_atom": 3.9, "centre_eV": -0.62, "lower_mark_eV": -1.9, "upper_mark_eV": -0.1}, "S 3p": {"electrons_per_atom": 5.0, "centre_eV": -1.76, "lower_mark_eV": -3.2, "upper_mark_eV": -0.6}}, "shares_within_0.3_eV_of_the_valence_band_top_percent": {"Np 5f": 66, "S 3p": 30, "Sr 4d": 2, "Np 6d": 1, "the rest": 1}, "shares_within_0.3_eV_of_the_conduction_band_bottom_percent": {"Np 5f": 82, "S 3p": 11, "Sr 4d": 2, "Np 6d": 2, "the rest": 3}, "shares_of_the_highest_filled_state_percent": {"Np 5f": 61, "S 3p": 36, "Sr 4d": 2, "the rest": 1}, "shares_of_the_lowest_empty_state_percent": {"Np 5f": 84, "Np 6d": 7, "S 3p": 5, "Sr 4d": 2, "the rest": 2}}, "ground_state": {"method": "r²SCAN", "program": "our DFT code", "energy_above_hull_meV_per_atom": 31, "magnetic_order": "antiferromagnetic"}, "notes_on_the_results": {"notes": ["Part of Np 6d lies far down, among the s bands, which pull its lower mark down to −11.7 eV, and can pull its centre too, which comes out at −4.09 eV, so neither is given as a value.", "The remaining notes are on the crystal's structure and ground state.", "The ground state's band edges weren't searched for again with spin–orbit coupling, so its gap with that may be too wide."]}, "run_times": {"this_property": ["Our DFT code, r²SCAN single point with density of states, 2 runs (36 atoms, 36 k-points, 245-point k-mesh for the density of states, spin-polarised): 28 to 37 min each on 16 vCPUs (Intel Xeon).", "Of these, the runs added for the analysis of the shells (methods run: r²SCAN) used 9.9 vCPU-hours.", "Of these, the runs added for the analysis of the band edges (methods run: r²SCAN) used 7.4 vCPU-hours.", "A calculation may also rest on runs that weren't added for it."]}}